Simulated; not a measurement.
{"formula": "KSnAs", "space_group": "P6_3mc", "property": "quasiparticle band gap", "method": {"name": "G₀W₀ from r²SCAN, without phonons or spin–orbit coupling, but for the values that name the coupling", "program": "dft", "known_error": "In our tests on 16 semiconductors with heavy atoms, none an oxide, G₀W₀ from r²SCAN missed the measured band gap by 0.2 eV on average without spin–orbit coupling, and by 0.13 with it."}, "notes": ["For the gap with spin–orbit coupling, each band edge is moved as the coupling moves it in r²SCAN.", "The DFT code gives the quasiparticle levels, and our own scripts extrapolate them in plane waves and k-points and interpolate them onto a denser mesh of k-points.", "Coordinates of k are in the reciprocal axes of the conventional cell."], "values": {"band_gap_eV": 1.14, "gap_type": "indirect, but nearly direct", "valence_top_at": "near k = (0.05, 0, 0)", "conduction_bottom_at": "Γ", "least_direct_gap_eV": 1.16, "least_direct_gap_at": "Γ", "numerical_error_eV": 0.06, "quasiparticle_weight_at_valence_top": 0.75, "quasiparticle_weight_at_conduction_bottom": 0.78, "gap_between_the_same_states_in_r²SCAN_eV": 0.76, "gap_between_the_same_states_with_bare_exchange_eV": 4.8, "band_gap_with_spin_orbit_eV": 1.09, "least_direct_gap_with_spin_orbit_eV": 1.13}, "measured": ["Measured: band gap 0.65 eV (powder, diffuse reflectance).", "Measured: optical gap 0.65 eV (from a Tauc plot for an indirect gap, at an unstated temperature, by diffuse reflectance)."], "structure": {"cell": {"a": 4.115, "c": 12.682}, "sites": [["K", "2b", "1/3", "2/3", 0], ["Sn", "2a", 0, 0, 0.2181], ["As", "2b", "1/3", "2/3", 0.3221]], "relaxed_in": "r²SCAN+rVV10", "starting_structure": "a measured one from the Crystallography Open Database"}, "ground_state": {"method": "r²SCAN+rVV10", "program": "dft", "energy_above_hull_meV_per_atom": 0, "band_gap_eV": 0.73, "band_gap_with_spin_orbit_eV": 0.68, "magnetic_order": "none"}, "notes_on_the_results": {"notes": ["G₀W₀ starts from r²SCAN without rVV10, whose gap on this structure is 0.76 eV.", "At their nearest, the two edges' k-points lie 0.09 Å⁻¹ apart.", "On 72 k-points, with the screening and the empty bands cut off at 100 eV, G₀W₀'s gap is an unconverged 1.10 eV. Extrapolating the mesh, from 50 and 72 points, changes that by +0.03 eV. Extrapolating the basis, by runs with harder PAW files and cutoffs of up to 260 eV on a coarser mesh, and by a remainder that is fitted to higher cutoffs in small cells, changes it by +0.01 eV. An edge lies between the mesh's points, where the correction is interpolated. The numerical error is about ±0.06 eV, mostly from the basis."]}, "run_times": {"this_property": ["G₀W₀@r²SCAN quasiparticle energies with their ground state, 6 runs (6 atoms): from 8 s (4 k-points, 460 bands, 100 eV screening cutoff) to 54 s (72 k-points, 460 bands, 100 eV screening cutoff) on 4 vCPUs (AMD EPYC), summing to 3.1 min.", "r²SCAN+rVV10 single point with band energies, 2 runs (6 atoms, 192 k-points): 5 s (bands at 18 k-points) and 7 s (bands at 3 k-points) on 4 vCPUs.", "r²SCAN single point, 2 runs (6 atoms): 7 s (72 k-points) and 8 s (243 k-points) on 4 vCPUs (AMD EPYC).", "r²SCAN single point with band energies, 2 runs (6 atoms, 192 k-points): 9 s (bands at 13 k-points) and 16 s (bands at 87 k-points) on 4 vCPUs (AMD EPYC).", "r²SCAN+SOC single point with band energies (6 atoms, 147 k-points, with a search for the band edges over many further k-points): 8 s on 16 vCPUs (AMD EPYC).", "r²SCAN single point with band energies (6 atoms, 192 k-points, bands at 3 k-points): 8 s on 4 vCPUs (Intel Xeon).", "Together these used 19 vCPU-minutes."]}}